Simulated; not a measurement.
{"formula": "MgFe(SeO4)2", "space_group": "I-4m2", "property": "electric field gradients and quadrupole couplings", "method": {"name": "r²SCAN+U (U = 2.5 eV on Fe)", "program": "dft", "known_error": "In our tests on 74 crystals, none a known magnet or with a U, 83 quadrupole couplings lay typically 10% from the measured ones, but small ones can be far off, and in four salts with nearly degenerate d orbitals Fe's Mössbauer splittings were mostly 1.6 to 3 times too large."}, "notes": ["The gradients are for atoms at rest. Vzz is the tensor's principal value of largest size. A coupling is the size of eQVzz/h, for the isotope's tabulated quadrupole moment Q (Stone, IAEA, INDC(NDS)-0833, 2021). A site's number counts its element's sites in the structure's order.", "The gradients are those of the magnetic state, whose order, uneven filling of the orbitals or slight distortion can give a site a gradient or an asymmetry that the structure's symmetry forbids. Where it makes a site's atoms differ, the largest is given. An NQR line leaves out the hyperfine field of that order, which would split it.", "The remaining notes are on the crystal's structure and ground state.", "In our tests on oxides, the gap in r²SCAN with a U missed measured ones by 0.5 eV on average, and was about as often too wide as too narrow.", "r²SCAN+U can choose the wrong magnetic order, or give one to a crystal that really has none."], "caution": "The crystal's structure or ground state is in some doubt; see the notes after the results.", "structure": {"cell": {"a": 6.816, "c": 6.03}, "sites": [["Mg", "2a", 0, 0, 0], ["Fe", "2c", 0, 0.5, 0.25], ["Se", "2b", 0, 0, 0.5], ["Se", "2d", 0, 0.5, 0.75], ["O", "8i", 0.1837, 0, 0.677], ["O", "8i", 0.3149, 0, 0.0749]], "relaxed_in": "r²SCAN+U (U = 2.5 eV on Fe)", "starting_structure": "a calculated one from the Alexandria database"}, "values": {"sites": {"Mg": {"Vzz_1e21_V_per_m2": -0.079, "asymmetry": 0.0, "Vzz_axis": "along c", "isotope": "25Mg", "quadrupole_coupling_size_MHz": 0.38, "highest_NQR_line_MHz": 0.114}, "Fe": {"Vzz_1e21_V_per_m2": 21.7, "asymmetry": 0.0}, "Se1": {"Vzz_1e21_V_per_m2": 0.184, "asymmetry": 0.12}, "Se2": {"Vzz_1e21_V_per_m2": 0.66, "asymmetry": 0.0}, "O1": {"Vzz_1e21_V_per_m2": 17.9, "asymmetry": 0.1, "isotope": "17O", "quadrupole_coupling_size_MHz": 11.1, "highest_NQR_line_MHz": 3.32}, "O2": {"Vzz_1e21_V_per_m2": 17.7, "asymmetry": 0.13, "isotope": "17O", "quadrupole_coupling_size_MHz": 10.9, "highest_NQR_line_MHz": 3.27}}}, "ground_state": {"method": "r²SCAN+U", "program": "dft", "energy_above_hull_meV_per_atom": 132, "magnetic_order": "antiferromagnetic"}, "notes_on_the_results": {"notes": ["The remaining notes are on the crystal's structure and ground state.", "The electrons with a U may settle in several states, and this is the lowest that a search found in this cell."]}, "run_times": {"this_property": ["r²SCAN+U single point with electric field gradients (24 atoms, 128 k-points, spin-polarised): 48 s on 16 vCPUs (AMD EPYC)."]}}